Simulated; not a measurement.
{"formula": "SrCaMg4", "space_group": "F-43m", "property": "optical response and colour of a metal", "method": {"name": "r²SCAN", "program": "dft", "known_error": "In our tests on 21 metals, its reflectance near 633 nm missed the measured one by 4 percentage points in the median, but by 19 to 28 in copper, TiN and AuAl₂, and in an earlier test by 38 in VN."}, "notes": ["The spectrum is that of independent particles, without local fields or spin–orbit coupling. The free electrons' damping isn't calculated, but taken as 0.1 eV. The transitions between bands are smeared by 0.1 eV, and their lifetimes, which would smooth peaks and dips, are left out.", "A reflectance is a flat surface's at normal incidence, and the colour is that of its mirror reflection in daylight. They and ε are means over polarisations. The film is free-standing and has that mean ε, and the sunlight is AM1.5G. The sphere is far smaller than the wavelength, and a value for a range is a mean over photon energy. The dip is the lowest clear local minimum from 390 to 750 nm, and its place is only rough.", "The lowest plasmon is taken as the first energy at which ε₁ rises through zero with an ε₂ under 2, or under 5 if that zero is sharp. The strongest peak of energy loss can lie far higher. Over 8 eV ε₁ often grazes zero, so the plasmon can be many eV wide, and another zero could have counted. Its energy hasn't been tested against measurement."], "structure": {"cell": {"a": 8.95}, "sites": [["Sr", "4a", 0, 0, 0], ["Ca", "4c", 0.25, 0.25, 0.25], ["Mg", "16e", 0.6247, 0.6247, 0.6247]], "relaxed_in": "r²SCAN", "starting_structure": "a calculated one from the Alexandria database"}, "values": {"unscreened_plasma_energy_of_free_electrons_eV": 4.78, "lowest_plasmon_eV": 9.73, "interband_onset_eV": null, "reflectance_percent": {"450 nm": 50, "550 nm": 79, "633 nm": 84, "650 nm": 84}, "permittivity_at_633_nm": {"ε1": -14, "ε2": 5.4}, "dip_in_reflectance": {"wavelength_nm": 440, "reflectance_percent": 49}, "interband_ε2": {"0.5 eV": 53, "0.75 eV": 50, "1 eV": 46, "1.25 eV": 23, "1.5 eV": 12, "2 eV": 4.7, "3 eV": 6.9, "5 eV": 2.0}, "plasmonic_quality_−ε1/ε2_at_633_nm": 2.6, "colour_CIELAB": {"L*": 91, "a*": -2, "b*": 21, "C*": 21}, "sunlight_absorbed_by_an_opaque_piece_percent": 22, "daylight_through_a_10_nm_film_percent": 53, "absorption_of_a_small_sphere_in_water_um2_per_um3": {"400 to 700 nm": 34, "700 to 1350 nm": 2.6}, "mean_interband_ε2_from_800_to_2500_nm": 36}, "ground_state": {"method": "r²SCAN", "program": "dft", "energy_above_hull_meV_per_atom": 7, "magnetic_order": "none"}, "notes_on_the_results": {"notes": ["With the transitions between bands, the lowest plasmon lies at 9.73 eV, where the mean ε₁ rises through zero and ε₂, with the free electrons' part, is 0.17.", "Up to 8 eV, the mean ε₂ of the transitions between bands has a local peak of 6.9 at 3.0 eV. It is already over 1 at 0.3 eV, the lowest energy that is looked at, so no onset is given. A clear window, in which it stays under 1 just above the plasmon, is looked for only where the plasmon lies under 5 eV.", "Between 0.5 and 5 eV, a small sphere of it in water absorbs with its most prominent peak at 2.68 eV, where its cross-section for each volume is 60 μm² per μm³ and ε is −4.0 + 4.7i. By 5 eV that cross-section has risen further, to 221. The sphere's plasmon needs ε₁ near −3.5 and a small ε₂."]}, "run_times": {"this_property": ["r²SCAN single point with independent-particle optics (6 atoms, 7×7×7 k-mesh, 91 bands, k·p interpolation between the k-points): 38 s on 4 vCPUs (AMD EPYC)."]}}